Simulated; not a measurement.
{"property": "formation energy and charge levels of a defect in a 2D semiconductor or insulator", "host": "monolayer WSe₂ (2H)", "formula": "WSe2", "defect": "Cl on a site of Se beside Cl on a site of Se across the layer", "symbol": "Cl_Se–Cl_Se(across)", "series": ["Atoms on a site of Se, beside another of the same across the layer, in monolayer WSe₂, with what is put in changing", "Monolayers with Cl on the site of an anion beside Cl on the site of an anion across the layer, with the host changing"], "method": "Plane-wave PAW DFT in our DFT code, on a free-standing monolayer that repeats only in its plane, with no symmetry and no vibrations. r²SCAN+rVV10 made 81 rough relaxations in a cell of 48 sites at one k-point, from different sites, remade bonds, random moves and net spins, and from the lowest neutral shapes among 120 relaxations in the learned potential PET-MAD and in another. r²SCAN+rVV10 relaxed the lowest few at each charge in the main cell of 108 sites at Γ, and HSE06, which has no dispersion here, relaxed the lowest few of those, and each charge's shape at the next. r²SCAN+rVV10 also tried HSE06's lowest. rev-vdW-DF2 relaxed only r²SCAN+rVV10's lowest, or failing that HSE06's. Each of these three functionals has its own lattice, which is held. Forces were brought under 0.025 eV/Å. The charges from −2 to +2 were tried. The screened hybrid is a single point on HSE06's structure. It is r²SCAN with a share of exact exchange that follows the sheet's calculated screening, from 6% at short range to 100% at long range. Spin–orbit coupling is only in the values that name it, which are single points with any moment along the normal. Each listed charge's lowest state in the main cell was tested by our DFT code's search for lower electronic states. A charged cell is corrected to a lone defect by our own form of the dielectric-slab correction (after Komsa and others, Phys. Rev. X 4, 031044), with r²SCAN+rVV10's static polarisabilities and the far atoms' potentials.", "lab_check_and_known_error": "This kind missed its lab check for levels, sites and ionisation energies, and passed it for the type of doping. The levels were measured by tunnelling in Mo and W dichalcogenides on substrates, while these sheets are free, and are themselves uncertain by 0.1 to 0.35 eV. With spin–orbit shifts added, HSE06's one-electron levels missed 21 measured depths by 0.30 eV on average (14% of the gap, against a mark of 10%), mostly by being shallower, and ordered 87% of clearly different pairs rightly. Its charge transition levels missed 12 by 0.29 eV (15%), the screened hybrid's by 0.27 (14%), and both ordered only 55% rightly. HSE06 had the measured type of doping in 24 of 26 cases, and the site, shape or spin in 10 of 14, some of them measured on thicker crystals, and two hosts' ionisation energies missed by 3% on average. Before doubtful measurements were set aside those were 25 of 29, 10 of 15 and, for three hosts, 6%. No formation energy was checked against a measurement. In r²SCAN+rVV10, and mostly in Mo and W dichalcogenides, a cell about twice as large moved formation energies and levels by 0.02 eV on average (under 1% of the mean energy or gap), though a shallow carrier's can move by 0.2. In that functional VASP repeated 49 formation energies to 0.02 eV on average (0.7% of their mean size), and 99 levels to under 0.01 eV (0.3% of the gap). In 59 cases from across this kind, a search with three times the starts found an HSE06 state that was over 0.1 eV lower (4% of a typical gap) at 10 of 195 charges, by up to 0.85 eV, though at none in a Mo or W dichalcogenide.", "definitions": "A defect counts as named while its guests stay near their sites and no other atom leaves its own by most of a bond. Other defects of the same atoms, such as swaps, weren't searched in full. Charge transition levels are thermodynamic, between the lowest shapes and spins found at each charge, and include the weakly screened energy of charging a sheet in vacuum. Of the band gaps, only the screened hybrid's and G₀W₀'s have that energy too, so a level just beyond another method's edge (a negative depth) can be inside a free sheet's gap. The screened hybrid's depths can be a few tenths of an eV too large, as its gap is mostly wider than G₀W₀'s and lacks spin–orbit coupling. A substrate or a dielectric would narrow the gap, and make donors and acceptors shallower. A carrier spreads over the cell if its mean weight on the outer half of the atoms is over 60% of that on all. A charge that is only such a carrier isn't counted, and a method that doesn't hold a charge has no value for its levels. A defect that is positive at mid-gap acts as a donor, and one that is negative as an acceptor, while a neutral one may still be a deep trap. There two charges are given where a level lies within 0.1 eV, and a neutral defect's spread carrier counts as given up. The screening length is 2π times the in-plane polarisability. One-electron levels are Kohn–Sham eigenvalues above that method's valence band, aligned by the far atoms with no charge correction. They're among the ten bands on either side of the last filled one, less those that spread over the cell. Without spin or spin–orbit coupling each holds two electrons. HSE06's solid reservoirs have r²SCAN+rVV10's cells, which are scaled to its own minimum unless they hold layers, chains or molecules. In a limit that is rich in one of the host's elements, the monolayer sets the other's, and no further compound is considered. A method in which the monolayer is unstable against its elements has no such limits. Heights count from the bent sheet, and nearest atoms are in Å from the defect's middle, with z along the normal. Moments are Hirshfeld's. A small v is a vacancy.", "notes": ["Cl_Se–Cl_Se(across)(-1) is counted, in r²SCAN+rVV10 and the runs that start from it, with another shape. There: One Cl lies 0.29 Å outwards from a site of Se, with 3 W at 2.54 and 2.58 (×2) Å. One Cl lies 0.29 Å outwards from a site of Se, with 3 W at 2.54 and 2.58 (×2) Å. The two sites are 3.32 Å apart, one above the other. Of the host's atoms, these have drawn together: W–W from 3.30 to 2.83 Å (×2). The Cl and the other Cl are 3.90 Å apart.", "In HSE06 the level to the charge -2 lies well inside the conduction band, and isn't listed."], "host_values": {"lattice_constants_Å": {"HSE06": [3.287], "r²SCAN+rVV10": [3.299], "rev-vdW-DF2": [3.304]}, "bonds_in_HSE06_Å": {"W–Se": [2.52]}, "band_gap_eV": {"HSE06": 2.08, "screened hybrid": 2.58, "r²SCAN+rVV10": 1.7, "rev-vdW-DF2": 1.6, "r²SCAN+rVV10 with spin–orbit coupling": 1.41, "G₀W₀ from r²SCAN, on HSE06's structure": 2.35}, "valence_band_from_the_vacuum_eV": {"HSE06": -5.47, "screened hybrid": -5.77, "r²SCAN+rVV10": -5.34, "rev-vdW-DF2": -5.31, "r²SCAN+rVV10 with spin–orbit coupling": -5.09}, "static_screening_length_in_r²SCAN+rVV10_Å": 44.1, "formation_energy_eV_per_formula_unit": {"HSE06": -1.94, "r²SCAN+rVV10": -1.62, "rev-vdW-DF2": -1.48}}, "formation_energy_when_neutral_eV": {"from Cl₂ gas and solid Se (P3_121)": {"HSE06": 2.5, "r²SCAN+rVV10": 1.59, "rev-vdW-DF2": 1.44}, "on the two limits": "They are lower bounds, since a guest's own compounds with the host's elements may form first, which can raise them by several eV.", "W-rich, with Cl from Cl₂ gas": {"HSE06": 0.56, "r²SCAN+rVV10": -0.03, "rev-vdW-DF2": -0.04}, "Se-rich, with Cl from Cl₂ gas": {"HSE06": 2.5, "r²SCAN+rVV10": 1.59, "rev-vdW-DF2": 1.44}}, "energy_to_part_it_into_its_two_neutral_defects_eV": {"HSE06": 0.47, "r²SCAN+rVV10": 0.61, "rev-vdW-DF2": 0.76}, "charge_with_the_Fermi_level_at_mid_gap": {"HSE06": "+1 or 0", "screened hybrid": "0", "r²SCAN+rVV10": "0", "rev-vdW-DF2": "0"}, "charges_stable_within_the_gap": {"HSE06": [2, 1, 0, -1], "screened hybrid": [2, 1, 0, -1]}, "charge_transition_levels": [{"transition": "(+2/+1)", "from_the_vacuum_eV": {"HSE06": -5.15, "screened hybrid": -5.18, "r²SCAN+rVV10": -5.19, "rev-vdW-DF2": -5.19, "r²SCAN+rVV10 with spin–orbit coupling": -5.21}, "above_the_valence_band_eV": {"HSE06": 0.32, "screened hybrid": 0.58, "r²SCAN+rVV10": 0.16, "rev-vdW-DF2": 0.12, "r²SCAN+rVV10 with spin–orbit coupling": -0.12}, "below_the_conduction_band_eV": {"HSE06": 1.75, "screened hybrid": 1.99, "r²SCAN+rVV10": 1.54, "rev-vdW-DF2": 1.48, "r²SCAN+rVV10 with spin–orbit coupling": 1.53}}, {"transition": "(+1/0)", "from_the_vacuum_eV": {"HSE06": -4.51, "screened hybrid": -4.61, "r²SCAN+rVV10": -4.7, "rev-vdW-DF2": -4.92, "r²SCAN+rVV10 with spin–orbit coupling": -4.68}, "above_the_valence_band_eV": {"HSE06": 0.97, "screened hybrid": 1.16, "r²SCAN+rVV10": 0.65, "rev-vdW-DF2": 0.4, "r²SCAN+rVV10 with spin–orbit coupling": 0.41}, "below_the_conduction_band_eV": {"HSE06": 1.11, "screened hybrid": 1.42, "r²SCAN+rVV10": 1.05, "rev-vdW-DF2": 1.2, "r²SCAN+rVV10 with spin–orbit coupling": 1.01}}, {"transition": "(0/-1)", "caution": "Some of these results are doubtful; see the notes after them.", "from_the_vacuum_eV": {"HSE06": -3.64, "screened hybrid": -3.66, "r²SCAN+rVV10": -3.71, "rev-vdW-DF2": -3.75, "r²SCAN+rVV10 with spin–orbit coupling": -3.72}, "above_the_valence_band_eV": {"HSE06": 1.83, "screened hybrid": 2.1, "r²SCAN+rVV10": 1.64, "rev-vdW-DF2": 1.56, "r²SCAN+rVV10 with spin–orbit coupling": 1.37}, "below_the_conduction_band_eV": {"HSE06": 0.24, "screened hybrid": 0.47, "r²SCAN+rVV10": 0.06, "rev-vdW-DF2": 0.04, "r²SCAN+rVV10 with spin–orbit coupling": 0.04}, "notes_on_the_results": {"caution": ["At the charge -1, r²SCAN+rVV10 has another shape or spin than HSE06, and rev-vdW-DF2 starts from that."]}}], "agreement_of_the_methods": "HSE06, r²SCAN+rVV10 and rev-vdW-DF2 agree on the sign of the formation energy from the elements, and span 1.06 eV, or 42% of the largest. HSE06, screened hybrid, r²SCAN+rVV10 and rev-vdW-DF2 agree on its charge at mid-gap, though a level lies close to there. From the vacuum, the 4 functionals' (+2/+1) levels span 0.04 eV, or 2% of HSE06's gap. From the vacuum, the 4 functionals' (+1/0) levels span 0.41 eV, or 20% of HSE06's gap. From the vacuum, the 4 functionals' (0/-1) levels span 0.11 eV, or 5% of HSE06's gap.", "states": [{"charge": 2, "method": "HSE06", "net_spin_μB": 0, "structure": "One Cl lies 0.12 Å inwards from a site of Se, with 3 W at 2.46 Å. One Cl lies 0.12 Å inwards from a site of Se, with 3 W at 2.46 Å. The two sites are 3.32 Å apart, one above the other. The Cl and the other Cl are 3.08 Å apart.", "Bader_charges_e": ["Cl -0.57", "Cl -0.57"], "one_electron_levels_in_the_gap_eV": {"HSE06": ["1.65 (×2): empty, 66% on W, 27% on Se, 7% on Cl", "1.95: empty, 55% on W, 35% on Se, 10% on Cl"], "r²SCAN+rVV10 with spin–orbit coupling": ["0.88 (×2): empty", "1.07 (×2): empty", "1.22 (×2): empty"]}, "charge_correction_eV": 2.97, "nearest_atoms": ["Cl 0.00 0.00 1.54", "Cl 0.00 0.00 -1.54", "W 0.00 -1.91 0.00", "W -1.66 0.96 0.00", "W 1.66 0.96 0.00", "Se 1.63 -2.85 1.67", "Se 1.63 -2.85 -1.67", "Se 3.28 0.01 1.67", "Se 3.28 0.01 -1.67", "Se -3.28 0.01 -1.67", "Se -1.65 2.84 -1.67", "Se 1.65 2.84 1.67", "Se 1.65 2.84 -1.67", "Se -3.28 0.01 1.67", "Se -1.63 -2.85 1.67", "Se -1.63 -2.85 -1.67", "Se -1.65 2.84 1.67"]}, {"charge": 1, "method": "HSE06", "net_spin_μB": 1, "structure": "One Cl lies 0.12 Å inwards from a site of Se, with 3 W at 2.47 and 2.50 (×2) Å. One Cl lies 0.12 Å inwards from a site of Se, with 3 W at 2.47 and 2.50 (×2) Å. The two sites are 3.32 Å apart, one above the other. The Cl and the other Cl are 3.08 Å apart.", "largest_moments_μB": ["W 0.44", "W 0.44", "W -0.13"], "Bader_charges_e": ["Cl -0.59", "Cl -0.59"], "one_electron_levels_in_the_gap_eV": {"HSE06": ["0.92: up, filled, 66% on W, 27% on Se, 7% on Cl", "1.79: up, empty, 72% on W, 23% on Se, 5% on Cl", "2.03: up, empty, 61% on W, 32% on Se, 7% on Cl", "1.86: down, empty, 74% on W, 23% on Se", "1.99: down, empty, 61% on W, 34% on Se, 5% on Cl", "2.06: down, empty, 61% on W, 32% on Se, 7% on Cl"], "r²SCAN+rVV10 with spin–orbit coupling": ["0.78: filled", "1.14: empty", "1.17: empty", "1.30 (×2): empty", "1.35: empty"]}, "charge_correction_eV": 0.75, "nearest_atoms": ["Cl 0.00 0.00 1.54", "Cl 0.00 0.00 -1.54", "W 1.66 0.96 0.00", "W 0.11 -1.96 0.00", "W -1.64 1.07 0.00", "Se -3.25 0.03 -1.65", "Se -3.25 0.03 1.66", "Se -1.60 -2.84 -1.65", "Se -1.60 -2.84 1.66", "Se 3.30 0.02 1.66", "Se 3.30 0.02 -1.67", "Se 1.67 2.85 -1.67", "Se 1.67 2.85 1.66", "Se -1.62 2.89 -1.70", "Se 1.69 -2.85 1.70", "Se 1.69 -2.85 -1.70", "Se -1.62 2.89 1.70"], "next_states_found": [{"higher_by_eV": {"HSE06": 0.21}, "net_spin_μB": 1, "structure": "One Cl lies 0.08 Å outwards from a site of Se, with 3 W at 2.48 Å. One Cl lies 0.08 Å outwards from a site of Se, with 3 W at 2.48 Å. The two sites are 3.32 Å apart, one above the other. The Cl and the other Cl are 3.48 Å apart."}]}, {"charge": 0, "method": "HSE06", "net_spin_μB": 0, "structure": "One Cl lies 0.23 Å outwards from a site of Se, with 3 W at 2.52 Å. One Cl lies 0.23 Å outwards from a site of Se, with 3 W at 2.52 Å. The two sites are 3.32 Å apart, one above the other. Of the host's atoms, these have drawn together: W–W from 3.29 to 2.89 Å and W–W from 3.29 to 2.90 Å (×2). The Cl and the other Cl are 3.78 Å apart.", "Bader_charges_e": ["Cl -0.56", "Cl -0.56"], "one_electron_levels_in_the_gap_eV": {"HSE06": ["0.76: filled, 63% on W, 27% on Se, 10% on Cl", "1.78 (×2): empty, 65% on W, 30% on Se, 5% on Cl"], "r²SCAN+rVV10 with spin–orbit coupling": ["0.43 (×2): filled", "1.05 (×2): empty", "1.26 (×2): empty"]}, "nearest_atoms": ["Cl 0.00 0.00 1.89", "Cl 0.00 0.00 -1.89", "W 0.00 -1.67 0.00", "W -1.45 0.84 0.00", "W 1.45 0.83 0.00", "Se -1.65 2.78 1.63", "Se -1.65 2.78 -1.63", "Se 1.65 2.78 1.63", "Se 1.65 2.78 -1.63", "Se -3.23 0.04 1.63", "Se -3.23 0.04 -1.63", "Se 1.58 -2.82 1.63", "Se 1.58 -2.82 -1.63", "Se 3.23 0.04 1.63", "Se 3.23 0.04 -1.63", "Se -1.58 -2.82 1.63", "Se -1.58 -2.82 -1.63"], "next_states_found": [{"higher_by_eV": {"HSE06": 0.21}, "net_spin_μB": 2, "structure": "One Cl lies 0.13 Å inwards and 0.05 Å sideways from a site of Se, with 3 W at 2.50 (×2) and 2.53 Å. One Cl lies 0.13 Å inwards and 0.05 Å sideways from a site of Se, with 3 W at 2.50 (×2) and 2.53 Å. The two sites are 3.32 Å apart, one above the other. The Cl and the other Cl are 3.06 Å apart."}, {"higher_by_eV": {"HSE06": 0.33}, "net_spin_μB": 2, "structure": "One Cl lies 0.15 Å outwards from a site of Se, with 3 W at 2.49 and 2.54 (×2) Å. One Cl lies 0.15 Å outwards from a site of Se, with 3 W at 2.49 and 2.54 (×2) Å. The two sites are 3.32 Å apart, one above the other. The Cl and the other Cl are 3.62 Å apart."}]}, {"charge": -1, "method": "HSE06", "net_spin_μB": 1, "structure": "One Cl lies 0.47 Å outwards and 0.22 Å sideways from a site of Se, with 3 W at 2.56 (×2) and 3.07 Å. One Cl lies 0.18 Å outwards and 0.09 Å sideways from a site of Se, with 3 W at 2.44 and 2.53 (×2) Å. The two sites are 3.32 Å apart, one above the other. Of the host's atoms, these have drawn together: W–W from 3.29 to 2.74 Å. The Cl and the other Cl are 3.98 Å apart.", "largest_moments_μB": ["W 0.56", "W 0.10", "W 0.08", "Cl 0.06", "W -0.05"], "Bader_charges_e": ["Cl -0.59", "Cl -0.58"], "one_electron_levels_in_the_gap_eV": {"HSE06": ["0.52: up, filled, 64% on W, 26% on Se, 10% on Cl", "1.04: up, filled, 63% on W, 29% on Se, 7% on Cl", "0.80: down, filled, 64% on W, 27% on Se, 9% on Cl", "1.85: down, empty, 64% on W, 31% on Se, 5% on Cl"], "r²SCAN+rVV10 with spin–orbit coupling": ["0.45: filled", "0.52: filled", "0.93: filled", "1.17: empty"]}, "charge_correction_eV": 0.75, "nearest_atoms": ["Cl 0.00 0.15 2.13", "Cl 0.00 -0.15 -1.84", "W 1.37 0.78 0.07", "W -1.37 0.79 0.07", "W 0.01 -1.91 -0.14", "Se -1.67 2.74 1.67", "Se 1.67 2.73 1.67", "Se 3.19 0.01 -1.59", "Se -3.19 0.01 -1.59", "Se 1.64 2.70 -1.59", "Se -1.64 2.70 -1.59", "Se 3.22 -0.04 1.63", "Se -1.57 -2.87 1.59", "Se -3.22 -0.03 1.63", "Se 1.57 -2.87 1.60", "Se -1.65 -2.93 -1.73", "Se 1.66 -2.93 -1.73"], "next_states_found": [{"higher_by_eV": {"HSE06": 0.01}, "net_spin_μB": 1, "structure": "One Cl lies 0.29 Å outwards from a site of Se, with 3 W at 2.53 and 2.58 (×2) Å. One Cl lies 0.29 Å outwards from a site of Se, with 3 W at 2.53 and 2.58 (×2) Å. The two sites are 3.32 Å apart, one above the other. Of the host's atoms, these have drawn together: W–W from 3.29 to 2.82 Å (×2). The Cl and the other Cl are 3.90 Å apart."}]}], "lowest_neutral_shapes_of_the_search": [{"method": "r²SCAN+rVV10, roughly, in the small cell", "above_the_lowest_eV": 0.0, "net_spin_μB": 0, "structure": "One Cl lies 0.25 Å outwards from a site of Se, with 3 W at 2.53 (×2) and 2.55 Å. One Cl lies 0.25 Å outwards from a site of Se, with 3 W at 2.53 (×2) and 2.55 Å. The two sites are 3.32 Å apart, one above the other. Of the host's atoms, these have drawn together: W–W from 3.30 to 2.90 Å (×2) and W–W from 3.30 to 2.91 Å. The Cl and the other Cl are 3.82 Å apart."}, {"method": "r²SCAN+rVV10, roughly, in the small cell", "above_the_lowest_eV": 0.27, "net_spin_μB": 0, "structure": "One Cl lies 0.07 Å inwards and 0.11 Å sideways from a site of Se, with 3 W at 2.46, 2.50 and 2.54 Å. One Cl lies 0.06 Å inwards and 0.11 Å sideways from a site of Se, with 3 W at 2.47, 2.50 and 2.54 Å. The two sites are 3.32 Å apart, one above the other. Of the host's atoms, these have drawn together: W–W from 3.30 to 2.93 Å. The Cl and the other Cl are 3.19 Å apart."}], "run_times": ["r²SCAN+rVV10 single point in our DFT code (48 atoms): 18 s on 4 vCPUs (AMD EPYC).", "r²SCAN+rVV10 rough relaxations of the search, up to eight in turn, in our DFT code, 20 runs (48 atoms): 30 to 1,629 s each on 4 vCPUs (AMD EPYC, Intel Xeon).", "relaxations with a learned potential, and not DFT (48 atoms): 11 s on one shared H100.", "relaxations with the learned potential PET-MAD, and not DFT (48 atoms): 104 s on 16 vCPUs (AMD EPYC).", "r²SCAN+rVV10 single point in our DFT code, 7 runs (108 atoms): 36 to 111 s each on 16 vCPUs (AMD EPYC, AMD EPYC 9755, Intel Xeon).", "r²SCAN+rVV10 relaxation in our DFT code, 12 runs (108 atoms): 53 to 543 s each on 16 vCPUs (AMD EPYC, Intel Xeon).", "HSE06 single point in our DFT code (108 atoms): 14 s on one H200.", "HSE06 relaxation in our DFT code, 16 runs (108 atoms): 12 to 36 s each on one H100.", "HSE06 search for a lower electronic state in our DFT code, 7 runs (108 atoms): 44 to 60 s each on one H100.", "r²SCAN+rVV10 search for a lower electronic state in our DFT code, 7 runs (108 atoms): 334 to 780 s each on 16 vCPUs (AMD EPYC, Intel Xeon).", "screened hybrid single point in our DFT code (108 atoms): 24 s on one H100.", "screened hybrid single point with a search for a lower electronic state in our DFT code, 5 runs (108 atoms): 46 to 117 s each on one H100.", "rev-vdW-DF2 single point in our DFT code (108 atoms): 27 s on 16 vCPUs (AMD EPYC).", "rev-vdW-DF2 relaxation with a search for a lower electronic state in our DFT code, 5 runs (108 atoms): 78 to 357 s each on 16 vCPUs (AMD EPYC, AMD EPYC 9755).", "r²SCAN+rVV10 spin–orbit single point in our DFT code (108 atoms): 14 s on one H100.", "r²SCAN+rVV10 spin–orbit single point with a search for a lower electronic state in our DFT code, 5 runs (108 atoms): 20 to 52 s each on one H100."]}